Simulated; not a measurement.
{"formula": "Pb3U2Se8", "space_group": "C2/m", "property": "electric field gradients and quadrupole couplings", "method": {"name": "r²SCAN+rVV10", "program": "dft", "known_error": "In our tests on 74 crystals, none a known magnet or with a U, 83 quadrupole couplings lay typically 10% from the measured ones, but small ones can be far off, and in four salts with nearly degenerate d orbitals Fe's Mössbauer splittings were mostly 1.6 to 3 times too large."}, "notes": ["The gradients are for atoms at rest. Vzz is the tensor's principal value of largest size. A site's number counts its element's sites in the structure's order.", "Spin–orbit coupling is left out, which can move the gradients at and beside Pb and U. In our tests it moved some heavy elements' by next to nothing, and Bi's in Bi₂Se₃ by over half.", "We haven't compared a gradient at Pb1 and Pb2 with measurement, so the known error doesn't cover it.", "The gradients are those of the magnetic state, whose order, uneven filling of the orbitals or slight distortion can give a site a gradient or an asymmetry that the structure's symmetry forbids. Where it makes a site's atoms differ, the largest is given.", "The remaining notes are on the crystal's structure and ground state.", "A partly filled 5f shell has several states in r²SCAN, and a calculation can end in one that is up to 0.1 eV per atom above the lowest, with another gap and another ranking of the magnetic orders.", "The ground state's moments on uranium are the spins alone, without the orbital moments that spin–orbit coupling brings. The real moments on uranium, and their order, may be quite different, or they may vanish.", "r²SCAN puts the filled 5f levels of uranium too high and the empty ones too low, so the real gap may be much wider than r²SCAN's.", "The ground state's two gaps alone don't show whether spin–orbit coupling has inverted the bands.", "With spin–orbit coupling a gap in r²SCAN+rVV10 is usually too narrow, unless the bands are inverted, so it needn't be nearer the real one than the gap without.", "r²SCAN+rVV10 can choose the wrong magnetic order, or give one to a crystal that really has none."], "caution": "Some of these results are doubtful; see the notes after them.", "values": {"sites": {"Pb1": {"Vzz_1e21_V_per_m2": -9.47, "asymmetry": 0.14, "Vzz_axis": "towards a neighbouring Se"}, "Pb2": {"Vzz_1e21_V_per_m2": 6.11, "asymmetry": 0.22, "Vzz_axis": "towards a neighbouring Se"}, "U": {"Vzz_1e21_V_per_m2": null}, "Se1": {"Vzz_1e21_V_per_m2": 5.43, "asymmetry": 0.42}, "Se2": {"Vzz_1e21_V_per_m2": -8.86, "asymmetry": 0.38}, "Se3": {"Vzz_1e21_V_per_m2": 6.86, "asymmetry": 0.58}}}, "structure": {"cell": {"a": 14.688, "b": 8.443, "c": 6.855, "beta": 108.26}, "sites": [["Pb", "2a", 0, 0, 0], ["Pb", "4h", 0, 0.2588, 0.5], ["U", "4i", 0.2543, 0, 0.5163], ["Se", "4i", 0.1369, 0, 0.7464], ["Se", "4i", 0.3619, 0, 0.2681], ["Se", "8j", 0.1434, 0.2391, 0.2624]], "relaxed_in": "r²SCAN+rVV10", "starting_structure": "a calculated one from the Alexandria database"}, "ground_state": {"method": "r²SCAN+rVV10", "program": "dft", "energy_above_hull_meV_per_atom": 111, "magnetic_order": "antiferromagnetic", "kind_of_order_is_decided_in_this_method": false}, "notes_on_the_results": {"notes": ["In 10²¹ V/m², Vzz comes out as −22.0 (asymmetry 0.98) at U. That isn't given as a value, since the f shell may be partly filled, and this calculation can't be relied on for which of its orbitals are filled.", "Where the asymmetry is near 1, Vzz's sign and axis say little.", "The remaining notes are on the crystal's structure and ground state.", "The magnetic order is undecided, since the states that were compared may fill their orbitals differently.", "An earlier run with moments ended about 28 meV per atom below the ground state that is given, in a state of the electrons that the final runs didn't find again. So the crystal's energy is probably too high by about that, and the differences between its magnetic orders are in doubt."]}, "run_times": {"this_property": ["r²SCAN+rVV10 single point with electric field gradients, 2 runs (13 atoms, 120 k-points, spin-polarised): 2.2 to 3.6 min each on 16 vCPUs (Intel Xeon).", "r²SCAN+rVV10 single point (13 atoms, 120 k-points, spin-polarised): 2.5 min on 16 vCPUs (Intel Xeon).", "Together these used 2.2 vCPU-hours."]}}